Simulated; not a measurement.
{"formula": "GeSe2", "space_group": "Ibam", "property": "Seebeck coefficient against doping and temperature", "of": {"carriers": "holes"}, "method": {"name": "Boltzmann equation at a constant relaxation time, on HSE06's bands with spin–orbit coupling, as our own script fitted them to its levels and r²SCAN's", "program": "The DFT code and BoltzTraP2 26.3.1"}, "notes": ["BoltzTraP2 interpolated the bands from 198 k-points that symmetry leaves distinct, and misses further points near the edges by about 1 meV.", "Each mass is that of one parabolic band with as many holes and the same conductivity or Seebeck coefficient.", "The values without an axis are for grains of all orientations side by side.", "While one sign of carrier conducts, the coefficient depends on how the relaxation time changes with energy, and not on its length. The second set of values has scattering in proportion to the density of states, which in doped crystals missed measurements by more, nearly always falling short, and sometimes had the wrong sign.", "Doping only moves the Fermi level in the static crystal's bands, which is crude at 10²¹ per cm³. Phonon drag and polarons are left out, and whether the crystal can be so doped or so heated isn't calculated.", "The remaining notes are on the crystal's structure and ground state.", "The gap in r²SCAN+rVV10 is typically 20 to 30% too narrow, by our tests."], "caution": "Some of these results are doubtful; see the notes after them.", "structure": {"cell": {"a": 6.254, "b": 9.082, "c": 6.135}, "sites": [["Ge", "4a", 0, 0, 0.25], ["Se", "8j", 0.2165, 0.1319, 0]], "relaxed_in": "r²SCAN+rVV10", "starting_structure": "a calculated one from the Alexandria database"}, "values": {"net_doping_per_cm3": [1e+18, 1e+19, 1e+20, 1e+21], "seebeck_coefficient_microvolt_per_K": {"300 K": [440, 251, 132, 86], "600 K": [630, 435, 263, 136], "900 K": [728, 530, 339, 171]}, "seebeck_coefficient_with_scattering_by_density_of_states_microvolt_per_K": {"300 K": [360, 171, 19, -2], "600 K": [485, 289, 109, 7], "900 K": [577, 379, 188, 44]}, "seebeck_coefficient_by_axis_microvolt_per_K": {"a": {"300 K": [451, 264, 155, 96], "600 K": [659, 464, 289, 146], "900 K": [747, 549, 356, 178]}, "b": {"300 K": [427, 237, 106, 60], "600 K": [587, 392, 220, 104], "900 K": [686, 489, 299, 142]}, "c": {"300 K": [451, 264, 143, 95], "600 K": [650, 455, 282, 150], "900 K": [745, 548, 356, 183]}}, "conductivity_over_relaxation_time_1e18_per_ohm_m_s": {"300 K": [0.043, 0.41, 3.2, 20], "600 K": [0.027, 0.26, 2.4, 17], "900 K": [0.018, 0.18, 1.8, 14]}, "conductivity_over_relaxation_time_by_axis_1e18_per_ohm_m_s": {"a": {"300 K": [0.039, 0.38, 3.2, 26], "600 K": [0.029, 0.29, 2.7, 23], "900 K": [0.022, 0.22, 2.2, 19]}, "b": {"300 K": [0.061, 0.58, 4.0, 16], "600 K": [0.03, 0.3, 2.5, 13], "900 K": [0.017, 0.17, 1.6, 11]}, "c": {"300 K": [0.029, 0.28, 2.4, 17], "600 K": [0.021, 0.2, 1.9, 15], "900 K": [0.016, 0.16, 1.5, 13]}}, "undoped_seebeck_coefficient_microvolt_per_K": {"900 K": -480}, "undoped_seebeck_coefficient_with_scattering_by_density_of_states_microvolt_per_K": {"900 K": -853}, "undoped_seebeck_coefficient_by_axis_microvolt_per_K": {"a": {"900 K": -334}, "b": {"900 K": -581}, "c": {"900 K": -517}}, "undoped_conductivity_over_relaxation_time_1e18_per_ohm_m_s": {"900 K": 0.00012}, "undoped_conductivity_over_relaxation_time_by_axis_1e18_per_ohm_m_s": {"a": {"900 K": 0.00012}, "b": {"900 K": 0.00013}, "c": {"900 K": 0.00011}}, "undoped_carriers_of_each_sign_per_cm3": {"900 K": 1700000000000000.0}, "fermi_level_below_the_valence_band_top_eV": {"300 K": [-0.06, 0.0, 0.09, 0.22], "600 K": [-0.22, -0.1, 0.03, 0.19], "900 K": [-0.42, -0.24, -0.06, 0.14]}, "conductivity_mass_in_electron_masses": {"300 K": [0.66, 0.68, 0.88, 1.4], "600 K": [1.1, 1.1, 1.2, 1.7], "900 K": [1.5, 1.5, 1.6, 2.0]}, "seebeck_mass_in_electron_masses": {"300 K": [0.66, 0.69, 1.1, 3.0], "600 K": [1.4, 1.5, 1.8, 2.7], "900 K": [2.0, 2.1, 2.1, 2.5]}, "highest_power_factor_over_relaxation_time_1e10_W_per_m_K2_s": {"300 K": 15, "600 K": 31, "900 K": 41}, "doping_at_that_power_factor_per_cm3": {"300 K": 9e+20, "600 K": 1e+21, "900 K": 1e+21}, "seebeck_coefficient_at_that_power_factor_microvolt_per_K": {"300 K": 89, "600 K": 139, "900 K": 171}, "with_a_coefficient_of_at_least_100_microvolt_per_K": {"highest_power_factor_over_relaxation_time_1e10_W_per_m_K2_s": {"300 K": 14}, "doping_at_that_power_factor_per_cm3": {"300 K": 6e+20}, "seebeck_coefficient_at_that_power_factor_microvolt_per_K": {"300 K": 100}}, "gap_of_these_bands_eV": 1.71}, "ground_state": {"method": "r²SCAN+rVV10", "program": "dft", "energy_above_hull_meV_per_atom": 40, "magnetic_order": "none"}, "notes_on_the_results": {"notes": ["The bands are r²SCAN's, corrected by a fit to HSE06's own levels at 42 k-points. Near the edges the fit misses a point that is left out of it by about 2 meV, on average.", "The bands have a gap of 1.71 eV, against a gap of 1.14 eV in r²SCAN with spin–orbit coupling.", "Within 0.3 eV of their top, the valence bands have maxima at Γ (one valley) and at a point near k = (0.65, 0.01, 0) (2 valleys, 0.14 eV lower). Here k is in the reciprocal axes of the conventional cell. Valleys with a barrier of under 15 meV between them count as one.", "The undoped values hang on the gap, and the coefficient above all on the assumption that electrons and holes have the same relaxation time. At 900 K they hold only for a perfect crystal, since a real one's defects can outnumber so few carriers. At 900 K the coefficient can be tens of μV/K off, since the sums count no state over 18 kT from the Fermi level. At 300 and 600 K the gap is too wide for the sums to give them.", "The highest power factor is sought among the dopings of 10¹⁷ to 10²¹ per cm³ that give the coefficient the carriers' own sign, and leave the Fermi level within 0.5 eV of the gap. At 900 K it is still rising at one of those limits. At 300 K its coefficient is under 100 μV/K in size, so the carriers' own conduction of heat would leave a poor thermoelectric.", "The remaining notes are on the crystal's structure and ground state.", "The crystal lies 40 meV per atom above another structure of this formula, one from the Materials Project in space group I-42d, whose strongest bonds, judged by their lengths, form a three-dimensional network."], "on_the_method": {"known_error": "In our only tests with gaps over 1 eV in r²SCAN, on three oxides and TiCoSb, whose gaps reach 2.2 eV, it fell short of all 14 measured coefficients, typically by a third."}}, "run_times": {"this_property": ["r²SCAN single point, 2 runs (6 atoms): 3 s (48 k-points) and 7 s (6×6×6 k-mesh) on 4 vCPUs (AMD EPYC).", "r²SCAN single point with band energies, 2 runs (6 atoms, 48 k-points): 5 s (bands at 15 k-points) and 8 s (bands at 77 k-points) on 4 vCPUs (AMD EPYC).", "r²SCAN+SOC single point with band energies, 4 runs (6 atoms, 48 k-points): from 13 s (bands at 57 k-points) to 38 s (bands at 142 k-points) on 16 vCPUs, summing to 85 s.", "r²SCAN+SOC single point with band energies, 2 runs (6 atoms, 48 k-points): 13 s (bands at 4 k-points) and 15 s (bands at 8 k-points) on 4 vCPUs (AMD EPYC).", "Gaussian-process model of a hybrid's correction to the bands, 3 runs: 1 s each on 4 vCPUs (AMD EPYC), summing to 3 s.", "HSE06+SOC single point with band energies, 2 runs (6 atoms, 3×3×3 k-mesh, light settings): 95 s (bands at 19 k-points) and 1.7 min (bands at 15 k-points) on 16 vCPUs (AMD EPYC).", "BoltzTraP2, band interpolation and Boltzmann transport (6 atoms, 6 bands, 198 irreducible k-points): 3 s on 4 vCPUs (AMD EPYC).", "BoltzTraP2, band interpolation and search for valleys (6 atoms, 6 bands, 198 irreducible k-points): 2 s on 4 vCPUs (AMD EPYC).", "Together these used 79 vCPU-minutes."]}}